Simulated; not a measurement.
{"formula": "Y3Mg3N", "space_group": "Fd-3m", "property": "optical response and colour of a metal", "method": {"name": "r²SCAN", "program": "dft", "known_error": "In our tests on 21 metals, its reflectance near 633 nm missed the measured one by 4 percentage points in the median, but by 19 to 28 in copper, TiN and AuAl₂, and in an earlier test by 38 in VN."}, "notes": ["The spectrum is that of independent particles, without local fields or spin–orbit coupling. The free electrons' damping isn't calculated, but taken as 0.1 eV. The transitions between bands are smeared by 0.1 eV, and their lifetimes, which would smooth peaks and dips, are left out.", "A reflectance is a flat surface's at normal incidence, and the colour is that of its mirror reflection in daylight. They and ε are means over polarisations. The film is free-standing and has that mean ε, and the sunlight is AM1.5G. The sphere is far smaller than the wavelength, and a value for a range is a mean over photon energy. The dip is the lowest clear local minimum from 390 to 750 nm, and its place is only rough.", "The lowest plasmon is taken as the first energy at which ε₁ rises through zero with an ε₂ under 2, or under 5 if that zero is sharp. The strongest peak of energy loss can lie far higher. Over 8 eV ε₁ often grazes zero, so the plasmon can be many eV wide, and another zero could have counted. Its energy hasn't been tested against measurement."], "structure": {"origin_choice": 2, "cell": {"a": 13.602}, "sites": [["Y", "48f", 0.4448, 0.125, 0.125], ["Mg", "16c", 0, 0, 0], ["Mg", "32e", 0.2047, 0.2047, 0.2047], ["N", "16d", 0.5, 0.5, 0.5]], "relaxed_in": "r²SCAN", "starting_structure": "a calculated one from the Alexandria database"}, "values": {"unscreened_plasma_energy_of_free_electrons_eV": 1.68, "lowest_plasmon_eV": 11.63, "interband_onset_eV": null, "reflectance_percent": {"450 nm": 47, "550 nm": 46, "633 nm": 56, "650 nm": 58}, "permittivity_at_633_nm": {"ε1": -5.2, "ε2": 12}, "dip_in_reflectance": {"wavelength_nm": 510, "reflectance_percent": 43}, "interband_ε2": {"0.5 eV": 54, "0.75 eV": 48, "1 eV": 38, "1.25 eV": 31, "1.5 eV": 25, "2 eV": 11, "3 eV": 9.3, "5 eV": 5.3}, "plasmonic_quality_−ε1/ε2_at_633_nm": 0.44, "colour_CIELAB": {"L*": 74, "a*": 7, "b*": 1, "C*": 7}, "sunlight_absorbed_by_an_opaque_piece_percent": 44, "daylight_through_a_10_nm_film_percent": 39, "absorption_of_a_small_sphere_in_water_um2_per_um3": {"400 to 700 nm": 24, "700 to 1350 nm": 5.4}, "mean_interband_ε2_from_800_to_2500_nm": 39}, "ground_state": {"method": "r²SCAN", "program": "dft", "energy_above_hull_meV_per_atom": 61, "magnetic_order": "none"}, "notes_on_the_results": {"notes": ["The mean ε₁ first rises through zero at 2.44 eV, but with an ε₂ of 10 that is too damped to count as a plasmon. The lowest zero that is sharp, or has little loss, is the plasmon at 11.63 eV.", "The mean ε₂ of the transitions between bands is already over 1 at 0.3 eV, the lowest energy that is looked at, so no onset is given. A clear window, in which it stays under 1 just above the plasmon, is looked for only where the plasmon lies under 5 eV.", "The absorption of a small sphere of it in water has no strong, clear peak between 0.5 and 5 eV, but rises to 97 μm² per μm³ by 5 eV. The sphere's plasmon needs ε₁ near −3.5 and a small ε₂."]}, "run_times": {"this_property": ["r²SCAN single point with independent-particle optics (28 atoms, 5×5×5 k-mesh, 373 bands, k·p interpolation between the k-points): 50 s on 16 vCPUs (AMD EPYC)."]}}